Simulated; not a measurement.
{"formula": "NiPdSi2", "space_group": "Pmc2_1", "property": "surface energy and work function", "of": {"face": "(1 1 0)", "termination": "Si, with Si at 0.13 Å and NiPd at 0.84 Å beneath it as cut"}, "method": {"name": "r²SCAN on a slab", "program": "dft", "known_error": "In our r²SCAN tests, work functions were 0.2 eV too low on average and up to 0.7 (37 faces of 16 crystals), and five elements' mean surface energies within 21% of measurement; compounds' are untested."}, "notes": ["The slab has no spin, so any moment that Ni would take up at the face is left out.", "The surface stress is rough: in our test on one face of a metal, it went from 0.8 to 1.9 N/m with the mesh and the thickness.", "The cut breaks 11.0 Ni–Si (2.30 to 2.45 Å), 11.0 Pd–Si (2.47 to 2.54 Å) and 5.5 Ni–Pd (2.80 Å) bonds per nm², for the two new faces together.", "The slab is bare and stoichiometric. A learned potential (PET-OMat) chose its cut and starting positions, from which r²SCAN relaxed it. A reconstruction may have been missed, and no other thickness was tried."], "structure": {"cell": {"a": 3.366, "b": 5.888, "c": 5.375}, "sites": [["Ni", "2a", 0, 0.0548, 0], ["Pd", "2b", 0.5, 0.4339, 0.0076], ["Si", "2a", 0, 0.3046, 0.3309], ["Si", "2b", 0.5, 0.1519, 0.6854]], "relaxed_in": "r²SCAN", "starting_structure": "a calculated one from the Materials Project", "slab": {"atoms": 32, "thickness_A": 11.7, "surface_cell": {"a": 5.38, "b": 6.78, "gamma": 90.0}}}, "values": {"surface_energy_J_per_m2": 1.41, "work_function_eV": 4.78, "tensile_surface_stress_averaged_over_directions_N_per_m": -0.7, "outer_atoms_move_out_from_slab_middle_A": {"Si": -0.24}}, "ground_state": {"method": "r²SCAN", "program": "dft", "energy_above_hull_meV_per_atom": 29, "magnetic_order": "none"}, "run_times": {"this_property": ["The learned potential PET-OMat, first guess at the structure, which DFT may not use (8 atoms): 10 s on 4 vCPUs (AMD EPYC).", "The learned potential PET-OMat, screening and relaxations of candidate slabs, 3 runs (at most 112 atoms): from 55 s (1 face) to 3.7 min (14 faces) on 16 vCPUs, summing to 5.7 min.", "r²SCAN relaxation in a fixed cell, 4 runs (cell with vacuum): from 36 s (24 atoms, 77 k-points, 4 steps) to 97 s (48 atoms, 42 k-points, 6 steps) on 16 vCPUs (AMD EPYC), summing to 4.0 min.", "r²SCAN single point, 7 runs: from 26 s (8 atoms, 2,244 k-points) to 1.9 min (48 atoms, 90 k-points, cell with vacuum) on 16 vCPUs (AMD EPYC), summing to 6.1 min.", "r²SCAN single point (8 atoms, 2,024 k-points): 93 s on 4 vCPUs (Intel Xeon 6975P-C).", "Together these used 4.3 vCPU-hours.", "These runs were for 4 cuts of its faces together."]}}